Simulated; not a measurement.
{"formula": "SrCaO2", "space_group": "I4_1/amd", "property": "point defect", "of": {"defect": "O vacancy"}, "method": {"name": "HSE06 supercell at one k-point, with the atoms held where r²SCAN left them after a search in PBEsol, and corrected for its size", "program": "VASP 6.6.1, with our DFT code for the band gap and the permittivities, and pydefect 0.10.1 for the correction", "known_error": "Seven anion vacancies' levels were 0.5 eV from measured ones on average."}, "notes": ["Charges from +2 to 0 were calculated, in a supercell of 64 atoms whose images lie 10.0 Å apart. There, at one mean-value k-point, away from Γ, VASP relaxed five defect structures with PBEsol, and then, with r²SCAN, the best at each charge that the defect held. A relaxation stops, often at its first step in the second functional, once it is predicted to gain under 4 meV more in the first or 8 meV in the second, and that gain is counted. One that runs out of steps may have up to 50 meV left. The size correction (after Kumagai and Oba) uses a static permittivity of 16 to 22 by axis.", "The remaining notes are on the crystal's structure and ground state.", "The gap in r²SCAN is typically 20 to 30% too narrow, by our tests."], "caution": "Some of these results are doubtful; see the notes after them.", "values": {"host_band_gap_eV": 5.02, "stable_charges": [2, 1, 0], "further_charges_may_be_stable": true, "transition_levels": [{"charges": "+2/+1", "above_valence_band_eV": 2.33, "below_conduction_band_eV": 2.69}, {"charges": "+1/0", "above_valence_band_eV": 3.89, "below_conduction_band_eV": 1.13}]}, "structure": {"origin_choice": 2, "cell": {"a": 5, "c": 9.926}, "sites": [["Sr", "4a", 0, 0.75, 0.125], ["Ca", "4b", 0, 0.25, 0.375], ["O", "8e", 0, 0.25, 0.1351]], "relaxed_in": "r²SCAN", "starting_structure": "a calculated one from the Alexandria database"}, "ground_state": {"method": "r²SCAN", "program": "our DFT code", "energy_above_hull_meV_per_atom": 35, "magnetic_order": "none"}, "notes_on_the_results": {"notes": ["VASP then ran HSE06 on three of the defect's structures and on the perfect cell, with the atoms held. Those are the states that were stable in r²SCAN or might become so, and the hybrid hasn't tested any other charge. The valence-band top is the perfect cell's highest level, moved by r²SCAN's step from its k-point to the true top, and the gap of 5.0 eV is HSE06's by our DFT code.", "As the Fermi level rises through the gap, the defect's charge goes from +2 to +1, then 0. (+2/+1) lies 2.33 eV above the valence-band top and 2.69 eV below the conduction-band bottom. (+1/0) lies 3.89 eV above the valence-band top and 1.13 eV below the conduction-band bottom. No negative state was found to be stable in the gap.", "Counting from the valence-band top, the study from r²SCAN's energies, in the same gap, has (+2/+1) at 2.33 eV; (+1/0) at 3.97 eV.", "At a charge of +2, its 3 nearest Ca (at first 2.38 to 2.50 Å away) move about 0.2 Å outwards, and its 3 nearest Sr (at first 2.50 to 2.58 Å away) move about 0.15 Å outwards. At a charge of +1, with one unpaired electron and 71% of the atoms' spin on three Sr and three Ca, its 3 nearest Ca (at first 2.38 to 2.50 Å away) move about 0.15 Å outwards, and its 3 nearest Sr (at first 2.50 to 2.58 Å away) move about 0.1 Å outwards. At a charge of 0, its 3 nearest Ca (at first 2.38 to 2.50 Å away) move about 0.1 Å outwards, and its 3 nearest Sr (at first 2.50 to 2.58 Å away) move about 0.05 Å outwards.", "No run was made at a negative charge, since the search stops where PBEsol shows no level of the defect's own for more electrons, so such a state isn't ruled out.", "HSE06 often makes so wide a gap too narrow, by a few tenths of an eV or, in the widest, by over 2 eV, so levels may lie further from one edge or both than is given, and one just inside the true gap may be missed.", "The remaining notes are on the crystal's structure and ground state.", "Another structure of this formula, one from Alexandria in space group R-3m, lies 6 meV per atom below the crystal."]}, "run_times": {"this_property": ["Our DFT code, r²SCAN single point (8 atoms, 75 k-points): 4 s on 4 vCPUs (AMD EPYC).", "Our DFT code, HSE06 single point with band energies (8 atoms, 75 k-points, bands at 1 k-point): 17 s on 16 vCPUs (AMD EPYC).", "Our DFT code, r²SCAN single point with band energies (8 atoms, 147 k-points, bands at 4 k-points): 5 s on 4 vCPUs (AMD EPYC).", "Our DFT code, r²SCAN DFPT Γ-point phonons, permittivity and Born charges with their ground state (8 atoms, 75 k-points, further k-points of its own for the field's response): 26 s on 4 vCPUs (AMD EPYC).", "pydefect, finite-size charge corrections, 7 runs: 2 s each on 4 vCPUs, summing to 14 s.", "Its runs, timed or not, include those on the perfect crystal, and the semilocal search for the defect's structures."]}}